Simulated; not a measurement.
{"material": "amorphous Ga₂Si₂O₇ on InGaAs₂", "family": "amorphous insulators on silicon, germanium and other cubic channels", "design": {"channel": "InGaAs2", "host": "Si", "guest": "Ga", "share": 0.5, "nitrogen": 0}, "what": "one periodic stack of amorphous Ga₂Si₂O₇ and InGaAs₂(001), with two interfaces", "formula": "Ga54In24As40O117Si30", "method": "A stack is periodic, with two abrupt interfaces on InGaAs₂(001), and has no native oxide, interlayer, hydrogen or fixed charge. Both of the channel's faces end in Ga and In. The insulator has just enough extra anions to take the electrons of the faces' cut bonds. The channel is an unstrained, ordered cell of eight atoms, and not a random alloy. The insulator was melted and quenched between the faces by the learned potential PET-MAD, with every mass set to 25 u, under restraints that keep the channel whole, its back bonds free of anions, the anions apart and the film unpolarised. Then r²SCAN relaxed it for up to about eight steps at one k-point, with the channel's inner planes held, and lined up the two sides by the potentials at their atoms. The insulator's edges are medians over 6 cells of the glass alone, which PET-MAD quenched and r²SCAN relaxed. They are from PBE0 with 1/ε∞ of exact exchange, in one snapshot of PET-MAD's zero-point and 300 K vibrations. The channel's edges are HSE06's at r²SCAN's lattice, with the valence edge raised as spin–orbit coupling raises r²SCAN's. The code is our DFT code, but for the channel's lattice and spin–orbit shift and the glass's ε∞, which are VASP's.", "check_against_measurements": {"summary": "This method failed its check, against internal photoemission from one group on 12 channels and photoemission from seven groups on silicon. Between channels, a change in the insulator's conduction edge over the channel's valence edge was 0.68 eV off (root mean square), where 0.5 was allowed and predicting no change gives 0.70. A change of insulator was 0.69 eV off for electrons, against 0.64, and 0.87 for holes, against 0.92. Without silica, both were about twice as far off as predicting no change. Against internal photoemission, the conduction edges of insulators other than silica lay 0.5 eV too low on silicon, on average, and 0.5 eV too high on germanium. Barriers for holes were 0.7 eV too high on average, and Al₂O₃'s and HfO₂'s on silicon 0.9 to 2.3 eV too high. Nine of the alloy channels weren't compared, SiGe among them. The channel's gap, which the barrier for electrons subtracts, is unchecked, as are the density, the permittivity and the bonds.", "properties": {}}, "caveats": ["The potential feels no long-range field, and it sets where the ions near the interface end up, and so the interface's dipole. Melting eight pairs again in r²SCAN moved their mean barriers by up to 0.7 eV, and the standard errors leave that out.", "A stack has a gap if r²SCAN gives it over 0.3 eV at its one k-point. The others are averaged in, and the mean is unsound if they are the majority.", "By our own rule, a cell is partly crystallised if its cations' strongest Bragg peak is over half a perfect crystal's. Glassy ones have 0.15 to 0.4 of it, and some lie between.", "The hybrid's gaps of these glasses can miss those of real films by about 2 eV either way. Silica's is 9.9 eV against a measured 8.9 (Afanas'ev and Stesmans, 2000)."], "this_stack": {"electron_barrier_ev": 2.131, "hole_barrier_ev": 4.186, "r2scan_gap_at_one_k_point_ev": 1.353}, "mean_of_all_stacks": {"electron_barrier_ev": 2.518, "hole_barrier_ev": 3.799, "percent_with_a_gap": 100.0}, "partly_crystallised": false, "strongest_bragg_peak_of_the_cations": 0.155, "mean_atom_of_the_channel_faces": {"bonds_to_insulator_anions": 2.312, "bonds_to_insulator_cations": 0.312, "bonds_along_the_face": 0.0, "share_with_under_four_bonds": 0.062}, "largest_force_left_ev_angstrom": 0.137, "quench_ps": 13.8, "structure_from_learned_potential": {"lattice_angstrom": [[11.782, 0.0, 0.0], [0.0, 11.782, 0.0], [0.0, 0.0, 33.358]], "sites_fractional": [["Ga", 0.0486, 0.0208, 0.4349], ["In", 0.2565, 0.2737, 0.4338], ["Ga", 0.0346, 0.5436, 0.4437], ["In", 0.3022, 0.7841, 0.4441], ["Ga", 0.4854, 0.0113, 0.4393], ["In", 0.7261, 0.2016, 0.4407], ["Ga", 0.5081, 0.4887, 0.4305], ["In", 0.7218, 0.7286, 0.4455], ["As", 0.1093, 0.3945, 0.3958], ["As", 0.3839, 0.1372, 0.393], ["As", 0.1335, 0.8678, 0.3991], ["As", 0.4045, 0.6417, 0.3942], ["As", 0.6283, 0.3599, 0.3935], ["As", 0.8866, 0.112, 0.3965], ["As", 0.6133, 0.8784, 0.4001], ["As", 0.8866, 0.6363, 0.4022], ["Ga", 0.9998, 0.2544, 0.3545], ["In", 0.2514, 0.0027, 0.3523], ["Ga", 0.0007, 0.753, 0.3543], ["In", 0.2579, 0.5121, 0.3549], ["Ga", 0.5028, 0.2517, 0.3498], ["In", 0.7471, 0.9942, 0.3528], ["Ga", 0.5096, 0.7619, 0.3508], ["In", 0.7595, 0.5052, 0.3542], ["As", 0.1151, 0.125, 0.309], ["As", 0.385, 0.375, 0.309], ["As", 0.1151, 0.625, 0.309], ["As", 0.385, 0.875, 0.309], ["As", 0.6151, 0.125, 0.309], ["As", 0.885, 0.375, 0.309], ["As", 0.6151, 0.625, 0.309], ["As", 0.885, 0.875, 0.309], ["Ga", 0.0, 0.0, 0.2649], ["In", 0.25, 0.25, 0.2649], ["Ga", 0.0, 0.5, 0.2649], ["In", 0.25, 0.75, 0.2649], ["Ga", 0.5, 0.0, 0.2649], ["In", 0.75, 0.25, 0.2649], ["Ga", 0.5, 0.5, 0.2649], ["In", 0.75, 0.75, 0.2649], ["As", 0.1151, 0.375, 0.2207], ["As", 0.385, 0.125, 0.2207], ["As", 0.1151, 0.875, 0.2207], ["As", 0.385, 0.625, 0.2207], ["As", 0.6151, 0.375, 0.2207], ["As", 0.885, 0.125, 0.2207], ["As", 0.6151, 0.875, 0.2207], ["As", 0.885, 0.625, 0.2207], ["Ga", 0.0, 0.25, 0.1766], ["In", 0.25, 0.0, 0.1766], ["Ga", 0.0, 0.75, 0.1766], ["In", 0.25, 0.5, 0.1766], ["Ga", 0.5, 0.25, 0.1766], ["In", 0.75, 0.0, 0.1766], ["Ga", 0.5, 0.75, 0.1766], ["In", 0.75, 0.5, 0.1766], ["As", 0.1151, 0.125, 0.1324], ["As", 0.385, 0.375, 0.1324], ["As", 0.1151, 0.625, 0.1324], ["As", 0.385, 0.875, 0.1324], ["As", 0.6151, 0.125, 0.1324], ["As", 0.885, 0.375, 0.1324], ["As", 0.6151, 0.625, 0.1324], ["As", 0.885, 0.875, 0.1324], ["Ga", 0.0001, 0.0049, 0.0871], ["In", 0.2467, 0.2541, 0.0858], ["Ga", 0.9949, 0.5026, 0.0876], ["In", 0.2418, 0.7595, 0.0877], ["Ga", 0.5039, 0.9979, 0.0886], ["In", 0.7519, 0.2478, 0.0876], ["Ga", 0.4918, 0.5055, 0.0892], ["In", 0.7562, 0.7446, 0.0902], ["As", 0.1167, 0.3874, 0.0402], ["As", 0.3828, 0.1197, 0.0418], ["As", 0.1352, 0.9086, 0.0438], ["As", 0.3821, 0.635, 0.0432], ["As", 0.6161, 0.3877, 0.0463], ["As", 0.8855, 0.1296, 0.04], ["As", 0.6358, 0.8845, 0.0492], ["As", 0.9028, 0.6439, 0.0455], ["Ga", 0.9824, 0.277, 0.997], ["In", 0.2718, 0.028, 0.9791], ["Ga", 0.0379, 0.8202, 0.9878], ["In", 0.2158, 0.5552, 0.9983], ["Ga", 0.5035, 0.2549, 0.0089], ["In", 0.7817, 0.976, 0.9944], ["Ga", 0.5168, 0.7634, 0.0083], ["In", 0.7469, 0.5337, 0.0101], ["O", 0.1261, 0.1967, 0.7803], ["Si", 0.5265, 0.6477, 0.8553], ["Ga", 0.0732, 0.505, 0.5382], ["O", 0.7929, 0.5379, 0.6002], ["Ga", 0.6773, 0.6182, 0.5778], ["O", 0.8497, 0.0315, 0.9374], ["O", 0.0884, 0.2636, 0.8767], ["Ga", 0.5907, 0.3516, 0.7797], ["Si", 0.784, 0.551, 0.6483], ["O", 0.9612, 0.8686, 0.6798], ["O", 0.5573, 0.8086, 0.6463], ["Si", 0.8449, 0.0851, 0.8165], ["Si", 0.7878, 0.8354, 0.5388], ["Si", 0.69, 0.8071, 0.6582], ["O", 0.7668, 0.4229, 0.5107], ["O", 0.0765, 0.4233, 0.5819], ["O", 0.037, 0.2551, 0.6306], ["O", 0.85, 0.7598, 0.7592], ["O", 0.1462, 0.4479, 0.7901], ["Ga", 0.5972, 0.2246, 0.5872], ["Si", 0.777, 0.6984, 0.8506], ["O", 0.8314, 0.3516, 0.9065], ["O", 0.3199, 0.7009, 0.5983], ["O", 0.2681, 0.8281, 0.8044], ["O", 0.4291, 0.6724, 0.7463], ["O", 0.274, 0.0599, 0.5438], ["Ga", 0.9298, 0.1837, 0.6746], ["Ga", 0.1156, 0.3176, 0.8208], ["Si", 0.9652, 0.1997, 0.5923], ["O", 0.9907, 0.51, 0.4942], ["Si", 0.1729, 0.8461, 0.7709], ["O", 0.3619, 0.1051, 0.6158], ["O", 0.415, 0.1805, 0.7584], ["O", 0.2656, 0.2732, 0.5702], ["O", 0.3625, 0.4493, 0.4482], ["Ga", 0.3245, 0.406, 0.6819], ["O", 0.5291, 0.4643, 0.7498], ["Si", 0.8733, 0.4489, 0.9369], ["O", 0.7339, 0.8258, 0.4946], ["Si", 0.3126, 0.6781, 0.7219], ["O", 0.8848, 0.121, 0.6217], ["O", 0.0515, 0.8064, 0.788], ["O", 0.1358, 0.9244, 0.956], ["Si", 0.5319, 0.5931, 0.7638], ["O", 0.8908, 0.3993, 0.9827], ["O", 0.8607, 0.2296, 0.4907], ["Si", 0.6434, 0.4814, 0.501], ["O", 0.5611, 0.0267, 0.7421], ["O", 0.1007, 0.6814, 0.9715], ["Ga", 0.5024, 0.2397, 0.5018], ["Ga", 0.7621, 0.022, 0.6035], ["O", 0.8998, 0.1688, 0.781], ["O", 0.6092, 0.1485, 0.8968], ["O", 0.553, 0.3822, 0.4882], ["O", 0.6481, 0.6549, 0.7485], ["Si", 0.5594, 0.4599, 0.6401], ["O", 0.2396, 0.4643, 0.5237], ["O", 0.6622, 0.8611, 0.7793], ["O", 0.6337, 0.7418, 0.8462], ["Si", 0.1107, 0.9273, 0.9071], ["Si", 0.3536, 0.1558, 0.661], ["O", 0.6015, 0.5598, 0.5364], ["Ga", 0.2599, 0.7761, 0.8547], ["O", 0.0348, 0.0259, 0.4927], ["Si", 0.49, 0.1764, 0.9182], ["O", 0.17, 0.6212, 0.4505], ["O", 0.9152, 0.9548, 0.7514], ["O", 0.6213, 0.2384, 0.7384], ["O", 0.8861, 0.8372, 0.9719], ["O", 0.86, 0.7872, 0.8305], ["O", 0.0915, 0.6969, 0.6526], ["O", 0.8812, 0.3117, 0.707], ["O", 0.5695, 0.5833, 0.8945], ["O", 0.9603, 0.3694, 0.8277], ["O", 0.2872, 0.0835, 0.6932], ["O", 0.7847, 0.7219, 0.9], ["O", 0.0119, 0.2268, 0.9464], ["Si", 0.3404, 0.1491, 0.5709], ["O", 0.3422, 0.6839, 0.6732], ["Si", 0.2391, 0.3235, 0.5243], ["Ga", 0.4544, 0.703, 0.6331], ["Si", 0.7189, 0.7709, 0.7495], ["O", 0.1788, 0.6478, 0.8739], ["O", 0.3346, 0.266, 0.4947], ["Ga", 0.7842, 0.2272, 0.7446], ["Ga", 0.8608, 0.8756, 0.915], ["O", 0.8012, 0.9643, 0.555], ["O", 0.0758, 0.0566, 0.896], ["Si", 0.0312, 0.7798, 0.5592], ["O", 0.4328, 0.8702, 0.9779], ["Ga", 0.1629, 0.3522, 0.6183], ["O", 0.8833, 0.2853, 0.5664], ["Ga", 0.8487, 0.4583, 0.8027], ["Si", 0.1714, 0.4522, 0.7439], ["O", 0.1442, 0.8555, 0.5428], ["O", 0.7468, 0.3456, 0.7852], ["O", 0.3261, 0.6903, 0.5026], ["Si", 0.7974, 0.2972, 0.5286], ["Ga", 0.3067, 0.5584, 0.889], ["O", 0.1593, 0.9145, 0.6507], ["Ga", 0.2831, 0.5498, 0.4784], ["O", 0.2251, 0.1632, 0.9421], ["Si", 0.9197, 0.8529, 0.7902], ["O", 0.8911, 0.504, 0.753], ["O", 0.4332, 0.0546, 0.9358], ["O", 0.7639, 0.9143, 0.6431], ["O", 0.9773, 0.5194, 0.9177], ["O", 0.8958, 0.5146, 0.6727], ["Ga", 0.2553, 0.727, 0.5486], ["O", 0.554, 0.3588, 0.6081], ["O", 0.3817, 0.9267, 0.4649], ["O", 0.1027, 0.1681, 0.442], ["Ga", 0.1582, 0.0038, 0.6942], ["Si", 0.1098, 0.1763, 0.9175], ["O", 0.4783, 0.1737, 0.6816], ["Ga", 0.2769, 0.2267, 0.7688], ["O", 0.5306, 0.9753, 0.8238], ["O", 0.9292, 0.9776, 0.8202], ["O", 0.4052, 0.2313, 0.8857], ["Ga", 0.1285, 0.0141, 0.5378], ["O", 0.001, 0.8331, 0.6018], ["Si", 0.6114, 0.9868, 0.7854], ["Si", 0.3972, 0.3198, 0.8485], ["Si", 0.5158, 0.1515, 0.7284], ["Ga", 0.845, 0.951, 0.7007], ["Si", 0.0518, 0.828, 0.6479], ["Ga", 0.2204, 0.6334, 0.6385], ["O", 0.4588, 0.4652, 0.672], ["O", 0.5111, 0.3124, 0.8228], ["O", 0.6391, 0.1041, 0.6135], ["Si", 0.9305, 0.4449, 0.7129], ["Si", 0.5105, 0.9385, 0.9451], ["O", 0.2339, 0.53, 0.9364], ["O", 0.5683, 0.134, 0.4671], ["O", 0.9191, 0.7792, 0.5327], ["O", 0.3946, 0.6872, 0.8659], ["Ga", 0.7461, 0.0872, 0.9025], ["O", 0.1529, 0.9739, 0.751], ["O", 0.7623, 0.5279, 0.9472], ["O", 0.0683, 0.4327, 0.7126], ["O", 0.6332, 0.9802, 0.9593], ["O", 0.2838, 0.2837, 0.8215], ["O", 0.007, 0.8397, 0.8994], ["O", 0.5473, 0.5858, 0.6151], ["O", 0.6223, 0.6743, 0.9805], ["O", 0.2282, 0.8926, 0.8865], ["O", 0.1064, 0.6592, 0.5573], ["O", 0.7147, 0.7648, 0.5717], ["O", 0.718, 0.0702, 0.7975], ["Ga", 0.6032, 0.8986, 0.8632], ["O", 0.6799, 0.4696, 0.6635], ["O", 0.7459, 0.944, 0.8772], ["O", 0.2434, 0.5599, 0.7262], ["Ga", 0.9269, 0.2862, 0.8727], ["O", 0.1149, 0.2943, 0.5086], ["O", 0.2662, 0.3526, 0.7311], ["Ga", 0.096, 0.6149, 0.9211], ["O", 0.8405, 0.1558, 0.8591], ["O", 0.2871, 0.2773, 0.6519], ["O", 0.6368, 0.5616, 0.4597], ["O", 0.5074, 0.2615, 0.9559], ["Ga", 0.6706, 0.6439, 0.9297], ["O", 0.4663, 0.1845, 0.5531], ["O", 0.372, 0.4461, 0.8639], ["O", 0.7488, 0.6838, 0.6556], ["O", 0.0413, 0.1264, 0.5619], ["O", 0.8095, 0.1076, 0.7018], ["Ga", 0.024, 0.0817, 0.759], ["O", 0.2257, 0.7791, 0.7317], ["O", 0.0439, 0.1119, 0.703], ["O", 0.7872, 0.5704, 0.835], ["O", 0.5224, 0.588, 0.8121], ["O", 0.7118, 0.8418, 0.7065], ["O", 0.2283, 0.4791, 0.6443], ["Ga", 0.017, 0.1876, 0.4902], ["O", 0.6753, 0.2404, 0.5384], ["O", 0.5191, 0.8594, 0.9057]]}, "structure_after_r2scan": {"lattice_angstrom": [[11.782, 0.0, 0.0], [0.0, 11.782, 0.0], [0.0, 0.0, 33.358]], "sites_fractional": [["Ga", 0.0433, 0.0146, 0.4341], ["In", 0.2556, 0.2643, 0.4323], ["Ga", 0.0322, 0.5348, 0.4449], ["In", 0.2925, 0.7721, 0.4462], ["Ga", 0.4829, 0.9958, 0.4392], ["In", 0.7158, 0.1991, 0.4417], ["Ga", 0.5051, 0.4865, 0.4303], ["In", 0.7172, 0.7141, 0.4471], ["As", 0.1095, 0.39, 0.3962], ["As", 0.3856, 0.1284, 0.393], ["As", 0.1295, 0.8612, 0.3993], ["As", 0.4012, 0.6382, 0.3949], ["As", 0.6244, 0.3569, 0.3934], ["As", 0.8815, 0.1133, 0.3976], ["As", 0.6151, 0.8686, 0.4008], ["As", 0.8858, 0.6319, 0.4034], ["Ga", 0.9972, 0.2519, 0.3546], ["In", 0.2477, 0.9981, 0.3527], ["Ga", 0.9973, 0.7498, 0.3542], ["In", 0.2558, 0.5093, 0.3545], ["Ga", 0.4997, 0.2482, 0.3498], ["In", 0.7453, 0.9919, 0.3533], ["Ga", 0.5071, 0.7588, 0.3509], ["In", 0.7577, 0.5029, 0.3547], ["As", 0.1151, 0.125, 0.309], ["As", 0.385, 0.375, 0.309], ["As", 0.1151, 0.625, 0.309], ["As", 0.385, 0.875, 0.309], ["As", 0.6151, 0.125, 0.309], ["As", 0.885, 0.375, 0.309], ["As", 0.6151, 0.625, 0.309], ["As", 0.885, 0.875, 0.309], ["Ga", 0.0, 0.0, 0.2649], ["In", 0.25, 0.25, 0.2649], ["Ga", 0.0, 0.5, 0.2649], ["In", 0.25, 0.75, 0.2649], ["Ga", 0.5, 0.0, 0.2649], ["In", 0.75, 0.25, 0.2649], ["Ga", 0.5, 0.5, 0.2649], ["In", 0.75, 0.75, 0.2649], ["As", 0.1151, 0.375, 0.2207], ["As", 0.385, 0.125, 0.2207], ["As", 0.1151, 0.875, 0.2207], ["As", 0.385, 0.625, 0.2207], ["As", 0.6151, 0.375, 0.2207], ["As", 0.885, 0.125, 0.2207], ["As", 0.6151, 0.875, 0.2207], ["As", 0.885, 0.625, 0.2207], ["Ga", 0.0, 0.25, 0.1766], ["In", 0.25, 0.0, 0.1766], ["Ga", 0.0, 0.75, 0.1766], ["In", 0.25, 0.5, 0.1766], ["Ga", 0.5, 0.25, 0.1766], ["In", 0.75, 0.0, 0.1766], ["Ga", 0.5, 0.75, 0.1766], ["In", 0.75, 0.5, 0.1766], ["As", 0.1151, 0.125, 0.1324], ["As", 0.385, 0.375, 0.1324], ["As", 0.1151, 0.625, 0.1324], ["As", 0.385, 0.875, 0.1324], ["As", 0.6151, 0.125, 0.1324], ["As", 0.885, 0.375, 0.1324], ["As", 0.6151, 0.625, 0.1324], ["As", 0.885, 0.875, 0.1324], ["Ga", 0.0003, 0.0029, 0.0875], ["In", 0.249, 0.251, 0.0862], ["Ga", 0.9974, 0.4991, 0.0872], ["In", 0.2462, 0.7546, 0.0879], ["Ga", 0.5046, 0.9967, 0.0889], ["In", 0.7532, 0.2458, 0.0874], ["Ga", 0.4948, 0.5014, 0.0895], ["In", 0.7605, 0.741, 0.0902], ["As", 0.1145, 0.3771, 0.0404], ["As", 0.3798, 0.1113, 0.0423], ["As", 0.1304, 0.8976, 0.0446], ["As", 0.3802, 0.6245, 0.0433], ["As", 0.6146, 0.3823, 0.046], ["As", 0.8821, 0.1197, 0.0404], ["As", 0.6322, 0.8767, 0.05], ["As", 0.9055, 0.6395, 0.0445], ["Ga", 0.9792, 0.2645, 0.9977], ["In", 0.2612, 0.0084, 0.9823], ["Ga", 0.0287, 0.8011, 0.99], ["In", 0.2139, 0.5413, 0.9988], ["Ga", 0.4986, 0.2485, 0.0099], ["In", 0.7766, 0.9626, 0.9953], ["Ga", 0.5139, 0.7532, 0.0098], ["In", 0.7429, 0.5327, 0.0115], ["O", 0.1154, 0.1724, 0.782], ["Si", 0.5176, 0.626, 0.8568], ["Ga", 0.0673, 0.4839, 0.5388], ["O", 0.7814, 0.5157, 0.6015], ["Ga", 0.6649, 0.595, 0.579], ["O", 0.8424, 0.013, 0.9378], ["O", 0.0794, 0.2427, 0.8782], ["Ga", 0.5803, 0.3276, 0.7806], ["Si", 0.7735, 0.5284, 0.6495], ["O", 0.9451, 0.8388, 0.6812], ["O", 0.5458, 0.7826, 0.6482], ["Si", 0.8351, 0.0634, 0.8179], ["Si", 0.7763, 0.8148, 0.5408], ["Si", 0.6787, 0.7839, 0.6597], ["O", 0.7631, 0.4099, 0.5148], ["O", 0.0776, 0.4198, 0.5861], ["O", 0.027, 0.2376, 0.6325], ["O", 0.8407, 0.7356, 0.7606], ["O", 0.1327, 0.4222, 0.792], ["Ga", 0.5912, 0.2042, 0.5863], ["Si", 0.7684, 0.6764, 0.8519], ["O", 0.8235, 0.3335, 0.9091], ["O", 0.3066, 0.6765, 0.6007], ["O", 0.2574, 0.8126, 0.8064], ["O", 0.4181, 0.6489, 0.7487], ["O", 0.2672, 0.044, 0.5427], ["Ga", 0.918, 0.1617, 0.6758], ["Ga", 0.1024, 0.293, 0.8225], ["Si", 0.9593, 0.1774, 0.5942], ["O", 0.9868, 0.4899, 0.4943], ["Si", 0.164, 0.8263, 0.7721], ["O", 0.3604, 0.0854, 0.6143], ["O", 0.4003, 0.1552, 0.7582], ["O", 0.2633, 0.2562, 0.5709], ["O", 0.3663, 0.4427, 0.4519], ["Ga", 0.3177, 0.374, 0.6838], ["O", 0.5186, 0.4415, 0.7515], ["Si", 0.8662, 0.4328, 0.9387], ["O", 0.7176, 0.8062, 0.4976], ["Si", 0.3016, 0.6549, 0.7241], ["O", 0.8708, 0.1051, 0.6232], ["O", 0.0428, 0.7845, 0.789], ["O", 0.1232, 0.9063, 0.9578], ["Si", 0.5215, 0.5701, 0.7657], ["O", 0.8899, 0.3879, 0.9844], ["O", 0.8569, 0.2214, 0.4904], ["Si", 0.6383, 0.4615, 0.5025], ["O", 0.5502, 0.0029, 0.744], ["O", 0.0972, 0.6657, 0.9724], ["Ga", 0.489, 0.2225, 0.4999], ["Ga", 0.7495, 0.0024, 0.6055], ["O", 0.8893, 0.1452, 0.7818], ["O", 0.6012, 0.1334, 0.8979], ["O", 0.5573, 0.357, 0.4883], ["O", 0.6373, 0.6329, 0.7508], ["Si", 0.5497, 0.435, 0.641], ["O", 0.2318, 0.4465, 0.5241], ["O", 0.656, 0.8395, 0.7813], ["O", 0.6243, 0.72, 0.8481], ["Si", 0.1018, 0.9073, 0.909], ["Si", 0.3462, 0.1274, 0.6604], ["O", 0.5882, 0.5342, 0.5383], ["Ga", 0.251, 0.7581, 0.8564], ["O", 0.029, 0.0207, 0.4924], ["Si", 0.483, 0.1621, 0.9199], ["O", 0.1673, 0.6124, 0.4538], ["O", 0.9054, 0.9312, 0.7523], ["O", 0.6093, 0.2139, 0.7399], ["O", 0.8772, 0.8203, 0.9733], ["O", 0.8514, 0.7646, 0.8316], ["O", 0.0804, 0.6679, 0.6561], ["O", 0.8702, 0.2886, 0.7086], ["O", 0.5589, 0.5631, 0.8967], ["O", 0.9475, 0.3447, 0.8297], ["O", 0.2818, 0.0461, 0.6902], ["O", 0.7761, 0.7021, 0.9011], ["O", 0.0022, 0.2078, 0.9473], ["Si", 0.3357, 0.1313, 0.5698], ["O", 0.3316, 0.6551, 0.6756], ["Si", 0.2321, 0.3063, 0.5253], ["Ga", 0.4411, 0.6785, 0.635], ["Si", 0.7096, 0.7479, 0.751], ["O", 0.1697, 0.6295, 0.8747], ["O", 0.325, 0.2505, 0.4944], ["Ga", 0.7732, 0.2036, 0.7459], ["Ga", 0.8529, 0.8563, 0.9163], ["O", 0.7901, 0.9428, 0.5577], ["O", 0.0681, 0.0363, 0.8971], ["Si", 0.0198, 0.7611, 0.5598], ["O", 0.4265, 0.8597, 0.9804], ["Ga", 0.1531, 0.3318, 0.6207], ["O", 0.8886, 0.2673, 0.5666], ["Ga", 0.8377, 0.4341, 0.8044], ["Si", 0.1595, 0.4303, 0.7458], ["O", 0.1316, 0.8419, 0.5455], ["O", 0.7357, 0.3213, 0.7868], ["O", 0.3206, 0.6795, 0.5061], ["Si", 0.7977, 0.2824, 0.5303], ["Ga", 0.297, 0.5395, 0.8892], ["O", 0.1429, 0.8851, 0.652], ["Ga", 0.2813, 0.5397, 0.4812], ["O", 0.2147, 0.143, 0.9448], ["Si", 0.9106, 0.8302, 0.7911], ["O", 0.8801, 0.4795, 0.7548], ["O", 0.4266, 0.0416, 0.9378], ["O", 0.75, 0.8943, 0.6452], ["O", 0.9683, 0.5042, 0.9184], ["O", 0.8843, 0.4916, 0.6745], ["Ga", 0.2438, 0.7128, 0.5512], ["O", 0.5452, 0.3358, 0.6085], ["O", 0.3774, 0.9139, 0.4648], ["O", 0.1025, 0.1615, 0.4413], ["Ga", 0.1472, 0.9783, 0.6944], ["Si", 0.101, 0.1557, 0.919], ["O", 0.4684, 0.1484, 0.6826], ["Ga", 0.2661, 0.2063, 0.7714], ["O", 0.5201, 0.9515, 0.8251], ["O", 0.9184, 0.9553, 0.8212], ["O", 0.3956, 0.2158, 0.888], ["Ga", 0.1202, 0.0007, 0.5375], ["O", 0.9859, 0.7994, 0.6039], ["Si", 0.602, 0.964, 0.7871], ["Si", 0.3865, 0.2999, 0.8497], ["Si", 0.504, 0.1266, 0.7294], ["Ga", 0.8333, 0.9272, 0.7018], ["Si", 0.0368, 0.7974, 0.6498], ["Ga", 0.2085, 0.6054, 0.6406], ["O", 0.451, 0.434, 0.6737], ["O", 0.4983, 0.2888, 0.8231], ["O", 0.6259, 0.0841, 0.6145], ["Si", 0.9197, 0.4215, 0.7143], ["Si", 0.5026, 0.9257, 0.9465], ["O", 0.227, 0.5122, 0.9371], ["O", 0.5629, 0.1196, 0.4668], ["O", 0.9082, 0.7629, 0.5329], ["O", 0.3865, 0.6683, 0.867], ["Ga", 0.7354, 0.0663, 0.9038], ["O", 0.1418, 0.9527, 0.7516], ["O", 0.7541, 0.5103, 0.9488], ["O", 0.0573, 0.4082, 0.7143], ["O", 0.627, 0.9655, 0.9598], ["O", 0.2723, 0.2612, 0.8237], ["O", 0.9984, 0.8195, 0.9005], ["O", 0.5352, 0.5618, 0.6171], ["O", 0.6192, 0.6626, 0.9817], ["O", 0.2211, 0.8717, 0.8896], ["O", 0.0966, 0.6427, 0.556], ["O", 0.7069, 0.741, 0.5742], ["O", 0.7072, 0.049, 0.7993], ["Ga", 0.5934, 0.8768, 0.8649], ["O", 0.67, 0.4463, 0.6646], ["O", 0.7358, 0.923, 0.8788], ["O", 0.2274, 0.5422, 0.7311], ["Ga", 0.9171, 0.2643, 0.8757], ["O", 0.1039, 0.2753, 0.5146], ["O", 0.2567, 0.3322, 0.7336], ["Ga", 0.0882, 0.5975, 0.9223], ["O", 0.8314, 0.1345, 0.8604], ["O", 0.2746, 0.2475, 0.6541], ["O", 0.6336, 0.5463, 0.4623], ["O", 0.5024, 0.2492, 0.957], ["Ga", 0.6622, 0.6248, 0.9307], ["O", 0.4614, 0.1663, 0.5517], ["O", 0.3623, 0.428, 0.8636], ["O", 0.7386, 0.661, 0.6578], ["O", 0.0404, 0.0976, 0.569], ["O", 0.7991, 0.0842, 0.7037], ["Ga", 0.0138, 0.0593, 0.7594], ["O", 0.2198, 0.7605, 0.7333], ["O", 0.0334, 0.0876, 0.7033], ["O", 0.7771, 0.548, 0.8366], ["O", 0.5137, 0.5644, 0.8141], ["O", 0.7002, 0.8179, 0.7082], ["O", 0.2205, 0.4526, 0.649], ["Ga", 0.0111, 0.1817, 0.4869], ["O", 0.6808, 0.2191, 0.5411], ["O", 0.509, 0.8432, 0.9079]]}, "definitions": "The barrier for holes is the channel's valence edge less the insulator's, and that for electrons is the insulator's conduction edge less the channel's. By our own rule, the glass's valence edge passes over one filled level for every 20 anions, which in oxides usually puts it 0.2 to 0.7 eV under the highest, and with nitrogen can put it further. Its conduction edge passes over up to as many empty levels that are spread over fewer than ten atoms.", "run_times": ["r²SCAN and HSE06 on the channel's crystal in our DFT code (8 atoms): 279 s on 16 vCPUs (AMD EPYC).", "melt, quench and vibrations of the glass with PET-MAD, 6 runs (121 atoms): 2,472 to 2,570 s each on 4 vCPUs (AMD EPYC).", "r²SCAN relaxation of the glass in our DFT code, 6 runs (121 atoms): 271 to 536 s each on 16 vCPUs (AMD EPYC, Intel Xeon).", "levels of the glass in our DFT code, once with HSE06 and twice with dielectric-dependent PBE0, 6 runs (121 atoms): 306 to 722 s each on 16 vCPUs (AMD EPYC).", "melt and quench of the insulator on the channel with PET-MAD, 10 runs (265 atoms): 557 to 1,673 s each on 16 vCPUs (AMD EPYC, Intel Xeon).", "r²SCAN relaxation of the stack in our DFT code, 10 runs (265 atoms): 270 to 821 s each on 16 vCPUs (AMD EPYC, Intel Xeon)."]}